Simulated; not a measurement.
{"formula": "Cr9Ru4", "space_group": "R-3m", "property": "electric field gradients and quadrupole couplings", "method": {"name": "r²SCAN", "program": "dft", "known_error": "In our tests on 74 crystals, none a known magnet or with a U, 83 quadrupole couplings lay typically 10% from the measured ones, but small ones can be far off, and in four salts with nearly degenerate d orbitals Fe's Mössbauer splittings were mostly 1.6 to 3 times too large."}, "notes": ["The gradients are for atoms at rest. Vzz is the tensor's principal value of largest size. A coupling is the size of eQVzz/h, for the isotope's tabulated quadrupole moment Q (Stone, IAEA, INDC(NDS)-0833, 2021). A site's number counts its element's sites in the structure's order.", "The gradients are those of the magnetic state, whose order, uneven filling of the orbitals or slight distortion can give a site a gradient or an asymmetry that the structure's symmetry forbids. Where it makes a site's atoms differ, the largest is given. An NQR line leaves out the hyperfine field of that order, which would split it.", "The remaining notes are on the crystal's structure and ground state.", "r²SCAN puts the magnetic metals Cr, Fe and Co too low in energy beside many of their compounds, so one that has been made can seem unstable, most of all where that element is among its competing phases.", "r²SCAN can give a metal moments that are too large, or that the real one lacks, and can choose the wrong order.", "r²SCAN's large moments on Cr made several metals' volumes over 5% too large in our tests."], "caution": "Some of these results are doubtful; see the notes after them.", "values": {"sites": {"Cr1": {"Vzz_1e21_V_per_m2": -2.97, "asymmetry": 0.0, "Vzz_axis": "along c", "isotope": "53Cr", "quadrupole_coupling_size_MHz": 10.8, "highest_NQR_line_MHz": 5.39}, "Cr2": {"Vzz_1e21_V_per_m2": 1.02, "asymmetry": 0.0, "Vzz_axis": "along c", "isotope": "53Cr", "quadrupole_coupling_size_MHz": 3.69, "highest_NQR_line_MHz": 1.84}, "Cr3": {"Vzz_1e21_V_per_m2": 1.9, "asymmetry": 0.63, "Vzz_axis": "at 79° to its shortest bond (to Cr)", "isotope": "53Cr", "quadrupole_coupling_size_MHz": 6.87, "highest_NQR_line_MHz": 3.66}, "Ru1": {"Vzz_1e21_V_per_m2": -1.35, "asymmetry": 0.0, "isotope": "101Ru", "quadrupole_coupling_size_MHz": 15.0, "highest_NQR_line_MHz": 4.51}, "Ru2": {"Vzz_1e21_V_per_m2": 5.82, "asymmetry": 0.0, "isotope": "101Ru", "quadrupole_coupling_size_MHz": 64.7, "highest_NQR_line_MHz": 19.4}}}, "structure": {"cell": {"a": 4.643, "c": 26.125}, "sites": [["Cr", "3a", 0, 0, 0], ["Cr", "6c", 0, 0, 0.1678], ["Cr", "18h", 0.1655, 0.8345, 0.7426], ["Ru", "6c", 0, 0, 0.3472], ["Ru", "6c", 0, 0, 0.4542]], "relaxed_in": "r²SCAN", "starting_structure": "a calculated one from the Open Quantum Materials Database"}, "ground_state": {"method": "r²SCAN", "program": "dft", "energy_above_hull_meV_per_atom": 223, "magnetic_order": "antiferromagnetic"}, "notes_on_the_results": {"notes": ["By Löwdin's projections, Cr1's d orbitals hold 5.17 electrons, and dxy + dx²−y² − (dxz + dyz)/2 − dz² is −0.19, with z along the axis of Vzz; Cr2's d orbitals hold 4.95 electrons, and dxy + dx²−y² − (dxz + dyz)/2 − dz² is +0.11, with z along the axis of Vzz; Cr3's d orbitals hold 5.23 electrons, and dxy + dx²−y² − (dxz + dyz)/2 − dz² is +0.14, with z along the axis of Vzz. These counts move charge from anions to cations, so they compare only between sites with like neighbours, and to about 0.03 electron. A positive imbalance makes Vzz more positive, but uneven p orbitals, which aren't counted, often outweigh it.", "At Ru1 and Ru2, a coarser mesh of k-points may change the gradient by up to a quarter, or by 0.04 × 10²¹ V/m² where it is small."]}, "run_times": {"this_property": ["r²SCAN single point with electric field gradients, 2 runs (26 atoms, spin-polarised): 2.3 min (196 k-points) and 5.1 min (361 k-points) on 16 vCPUs (Intel Xeon).", "r²SCAN single point (26 atoms, 289 k-points, spin-polarised): 4.0 min on 16 vCPUs (Intel Xeon).", "Together these used 3.0 vCPU-hours."]}}